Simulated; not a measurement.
{"title": "HF splitting its H–F bond, from starts over ZnF and O, on fluorinated wurtzite ZnO(10-10), with 11.9 F per nm², at site 2", "sort": "a cation's further halogenation", "process": "chemical etching, by neutral molecules or atoms in a vacuum, with no ions, light or solvent", "equation": "*ZnF + HF(g) → *ZnF–F + H (on 1 O), where F145 is shared with Zn133 and Zn111", "notation": "A star marks an atom that is bound to the rest of the solid, a dot a dangling bond, and (g) one molecule or atom in the gas. A cation is written with every halogen that touches it, shared ones included, and without its other anions, so that isn't its valence.", "surface": "fluorinated wurtzite ZnO(10-10), with 11.9 F per nm².", "molecules": ["HF, hydrogen fluoride"], "series": [{"series": "A molecule parts over two of the surface's atoms (the proton's relay: none; the surface: fluorinated wurtzite ZnO(10-10), with 11.9 F per nm²; the site: 2; the cation's halogens: F; the atoms to which its halves are drawn: Zn and O)", "what_changes": "the etchant", "here": "HF"}, {"series": "A molecule parts over two of the surface's atoms (the etchant: HF; the surface: fluorinated wurtzite ZnO(10-10), with 11.9 F per nm²; the site: 2; the cation's halogens: F; the atoms to which its halves are drawn: Zn and O)", "what_changes": "the proton's relay", "here": "none"}, {"series": "A molecule parts over two of the surface's atoms (the etchant: HF; the proton's relay: none; the cation's halogens: F; the atoms to which its halves are drawn: a cation and O)", "what_changes": "the surface and its site", "here": "fluorinated wurtzite ZnO(10-10), with 11.9 F per nm²; site 2, Zn and O"}], "method": {"slab": "The slab was cut from the bulk crystal, with 4 bilayers, of which the lowest 2 are held. Some of the top layer's O were each exchanged for two F, at places that were sought with the learned potential PET-MAD and ranked in r²SCAN+rVV10. That layer is an oxyfluoride, with about a quarter of the F below the surface. Its back has the same ending, which is held too. For this record DFT relaxed all but the 72 held atoms of the slab's 144 (Zn₆₄O₄₈F₃₂), in a periodic cell of 12.90 by 10.39 Å at 90° (1.34 nm²) that is 27.5 Å high. The cell's sides and the held atoms' places were set beforehand, with our DFT code, another plane-wave PAW code.", "dft": "Plane-wave PAW DFT in VASP 6.6.1, with a cutoff of 500 eV, the Γ point alone, Gaussian smearing of 0.01 eV and a dipole correction. Each gas is one molecule in a box, at the same cutoff. The PAW datasets are VASP's F_GW_new, H_GW, O_GW_new and Zn_GW, whose projectors are applied in real space on slabs. Structures were converged on r²SCAN+rVV10's own forces, to 0.03 eV/Å unless a doubt says otherwise, by our optimiser, in which a learned potential only chooses the next point. Each energy is then a single point from a fresh start, with its total moment held at a whole number. Where a closed shell on a slab had orbitals that polarise easily, or a narrow gap, a start with opposed moments was tried too, and a triplet if that won, if the gap was narrow or, in r²SCAN+rVV10, if one atom had filled and empty levels close together. A molecule with a small gap was tried at other total moments. Other methods began from r²SCAN+rVV10's moments, and on a slab kept an open shell's total. The lowest state is given, and that search can miss a lower one. The values in HSE06-D3(BJ), rev-vdW-DF2 and RPBE are such single points on r²SCAN+rVV10's structures, and not those methods' own minima or saddles. RPBE has no dispersion term, so can put a state that dispersion binds, as it does a large adsorbed molecule, far too high. Short launches in RPBE start each run, seed its spins, and print the charges of r²SCAN+rVV10's orbitals, which they then hold still. Their energies and forces, of which VASP can warn, aren't used. HSE06's exact exchange is on VASP's coarser grid (PRECFOCK = Fast), which by an estimate puts about 1% of such cases off by 0.02 to 0.05 eV, or over 10% of a small value.", "search": "Paths were searched with the potential PET-MAD (PET-MAD-S 1.6, learned from r²SCAN without spin), with D3(BJ) added. From 3 choices of reacting atoms it relaxed 99 poses with the bonds half made, tried to climb from 6 of them to saddles, and drove the bonds from 10 other starts, and found 9 paths, repeats included. 3 of the lowest paths were then tried in DFT. The record gives one that runs downhill from the gas if there is one, and otherwise the lowest, preferring those without side reactions. Each saddle has a negative curvature in DFT, and was followed down on both sides. A lower path, or another reaction altogether, may exist. Any barrier between the gas and the path's start wasn't searched for in DFT. Beside those counts, a second search from 24 new starts, with another learned potential, offered DFT two further paths.", "zero_point_terms": "They are harmonic, from the vibrations of 9 atoms at and around the reacting bonds, with all the others held. DFT's are from central differences of 0.03 Å, which soften the turning of an X–H, so that a free H₂'s or HF's reads up to about 200i cm⁻¹. "}, "known_errors": ["This sort of step hasn't been checked against measurements. Where 17 saddles from the same search were set against experiments, mostly for small molecules on silicon and metals, r²SCAN+rVV10's energy from the gas was off by 0.38 eV on average (70% of their mean size), and too low in 16. These checks, and any counts of repeated searches, are from calculations in our DFT code, another code. The quickest 26 of 28 steps that were searched afresh in both codes had the same sort of outcome, though in one a search found only a part of the path. Their r²SCAN+rVV10 barriers and other energies differed by a mean 0.018 eV (under 2%), and by at most 0.05 eV but for two reaction energies (0.13 and 0.28 eV), whose searches probably found different products. The other 2 weren't compared.", "In a random 44 steps with a whole barrier, a harder search from another seed moved that by a mean 0.04 eV (3%), and lowered no highest saddle by over 0.05 eV, but in two it found only a barrier 0.3 or 0.5 eV (5 or 48%) higher. Of eight with a partial or stray path, it lowered one by 1.05 eV (75% of those barriers' mean). Of 11 with no barrier, it gave a saddle in one. ", "Energies are electronic ones, extrapolated to no smearing, with no zero-point, thermal or entropy terms and no spin–orbit coupling. They hold for this slab and coverage, and the slab's size wasn't varied for this case."], "doubts": ["Some of these results are doubtful; see the notes after them."], "reacting_bonds": {"mechanism_searched": "The molecule's F goes to Zn. Its H is drawn towards O, but may end elsewhere.", "site_and_mechanism": "over two bonded atoms", "bonds_to_form": ["Zn113–F145"], "bonds_to_break": ["F145–H146"], "pairs_that_the_search_drew_together": ["O127–H146"], "bonds_free_to_break_or_stay": ["Zn113–O127"]}, "outcome": "One saddle was found on the path.", "values": [{"quantity": "barrier, for a later part of the step", "definition": "The energy of the saddle less that of the path's start.", "eV": {"r²SCAN+rVV10": 0.05, "HSE06-D3(BJ)": 0.11, "rev-vdW-DF2": 0.11, "RPBE": 0.14}}, {"quantity": "saddle's energy from the gas, for a later part of the step", "definition": "The energy of the saddle less that of the reactants apart. It's negative where the saddle lies below the gas's level.", "eV": {"r²SCAN+rVV10": -0.86, "HSE06-D3(BJ)": -0.69, "rev-vdW-DF2": -0.64, "RPBE": -0.27}}, {"quantity": "reverse barrier, for a part of the step", "definition": "The energy of the saddle less that of the path's end.", "eV": {"r²SCAN+rVV10": 0.28, "HSE06-D3(BJ)": 0.14, "rev-vdW-DF2": 0.12, "RPBE": -0.16}}, {"quantity": "largest rise, for a part of the step", "definition": "Each method's own largest rise from one state to a later one, between the reactants and the products, among the states that it calculated. In r²SCAN+rVV10 it's from the path's start to the saddle.", "eV": {"r²SCAN+rVV10": 0.05, "HSE06-D3(BJ)": 0.11, "rev-vdW-DF2": 0.11, "RPBE": 0.3}}, {"quantity": "adsorption energy", "definition": "The energy of the adsorbed complex less that of the reactants apart. It's negative where the gas binds, before it reacts. Only places near the reacting sites were searched.", "eV": {"r²SCAN+rVV10": -0.58, "HSE06-D3(BJ)": -0.39, "rev-vdW-DF2": -0.39, "RPBE": 0.03}}, {"quantity": "reaction energy"}], "notes": ["A separate search over sites and conformers found no product of this equation alone that lies more than 0.05 eV below this path's.", "No rate is given, since the barrier or the vibrations that were calculated don't support one."], "states": {"about": "All of these are r²SCAN+rVV10's, unless a key names another method. An atom's number is its place in the cell, and a bonded neighbour is any atom within about 1.3 times the sum of the covalent radii, which at a saddle can be a mere contact. Energies count from the surface before the step, with any arriving gas far away. An imaginary wavenumber is from DFT's curvature along a direction that the optimiser's model gave, so its size is roughly a lower limit. Stiff vibrations are the harmonic ones above 1300 cm⁻¹, of the atoms around the reacting bonds alone. A slab's gap and edges are those of the whole thin slab at its k-points, surface states and underside included, so they aren't the material's own. Where a molecule has no bound empty level, its LUMO is a state of its box. The dipole is the whole cell's, and is positive where its positive end is on top. Bader's charges are from VASP's smooth valence density, in basins that critic2 found, and in tests lay up to 0.23 e from those of our DFT code (about 6% of Si's, and 10% of H's). ", "in_order": [{"state": "the surface before the step", "is": "a minimum", "lengths_Å": {"Zn113–O127": 1.88}, "bonded_neighbours_Å": {"Zn113": "O127 1.88, O117 1.93, O100 1.99, F121 2.05", "O127": "Zn111 1.84, Zn113 1.88, Zn136 1.91"}, "bader_charges_e": {"Zn113": 1.28, "O127": -1.21}, "gap_eV": {"r²SCAN+rVV10": 1.75, "HSE06-D3(BJ)": 3.03}, "band_edges_from_the_vacuum_eV": {"r²SCAN+rVV10": {"highest_filled": -7.96, "lowest_empty": -6.21}, "HSE06-D3(BJ)": {"highest_filled": -8.91, "lowest_empty": -5.89}}, "dipole_e_Å": -0.07}, {"state": "the arriving gas", "is": "a molecule of HF", "lengths_Å": {"F145–H146": 0.92}, "stiff_vibrations_per_cm": [4055], "bonded_neighbours_Å": {"F145": "H146 0.92", "H146": "F145 0.92"}, "bader_charges_e": {"F145": -0.77, "H146": 0.77}, "homo_lumo_gap_eV": {"r²SCAN+rVV10": 9.72, "HSE06-D3(BJ)": 10.73}}, {"state": "the adsorbed complex", "is": "a minimum off the path, the lowest that was found with the gas whole, which may lie at another site", "energy_eV": -0.58, "lengths_Å": {"F145–H146": 0.96, "F145–Zn132": 2.39, "H146–F144": 1.54}, "stiff_vibrations_per_cm": [3197], "bonded_neighbours_Å": {"Zn132": "F140 1.92, F144 2.07, F122 2.09, F108 2.21, O117 2.00", "F144": "Zn133 1.99, Zn132 2.07", "F145": "H146 0.96", "H146": "F145 0.96"}, "bader_charges_e": {"Zn132": 1.45, "F144": -0.75, "F145": -0.79, "H146": 0.78, "sum over the atoms from the gas": -0.02}, "gap_eV": {"r²SCAN+rVV10": 1.76, "HSE06-D3(BJ)": 3.04}, "dipole_e_Å": 0.01}, {"state": "the path's start", "is": "a minimum", "energy_eV": -0.91, "lengths_Å": {"Zn113–F145": 3.01, "F145–H146": 1.3, "O127–H146": 1.08, "Zn113–O127": 1.97}, "stiff_vibrations_per_cm": [2005], "bonded_neighbours_Å": {"Zn113": "O117 1.87, O100 1.97, O127 1.97, F121 2.04", "O127": "H146 1.08, Zn111 1.91, Zn113 1.97, Zn136 2.02", "F145": "Zn133 1.91", "H146": "O127 1.08"}, "bader_charges_e": {"Zn113": 1.3, "O127": -1.28, "F145": -0.76, "H146": 0.69, "sum over the atoms from the gas": -0.06}, "gap_eV": {"r²SCAN+rVV10": 1.69, "HSE06-D3(BJ)": 2.96}, "dipole_e_Å": -0.16, "other_bonds_since_the_reactants": "F108–Zn135 and Zn133–F145 formed, and F108–Zn132 and O117–Zn133 parted"}, {"state": "the saddle", "is": "a saddle", "energy_eV": -0.86, "lengths_Å": {"Zn113–F145": 2.29, "F145–H146": 1.63, "O127–H146": 0.99, "Zn113–O127": 2.04}, "angles_deg": {"H146–F145–Zn113": 67, "O127–Zn113–F145": 67}, "stiff_vibrations_per_cm": [3290], "bonded_neighbours_Å": {"Zn113": "O117 1.89, O100 2.04, O127 2.04, F121 2.07, F145 2.29", "O127": "H146 0.99, Zn111 1.93, Zn113 2.04, Zn136 2.06", "F145": "Zn133 1.92, Zn113 2.29", "H146": "O127 0.99"}, "bader_charges_e": {"Zn113": 1.34, "O127": -1.29, "F145": -0.78, "H146": 0.69, "sum over the atoms from the gas": -0.09}, "gap_eV": {"r²SCAN+rVV10": 1.7, "HSE06-D3(BJ)": 2.98}, "dipole_e_Å": -0.02, "other_bonds_since_the_reactants": "F108–Zn135 and Zn133–F145 formed, and F108–Zn132 and O117–Zn133 parted"}, {"state": "the path's end", "is": "a minimum", "energy_eV": -1.14, "lengths_Å": {"Zn113–F145": 2.21, "F145–H146": 2.83, "O127–H146": 0.97, "Zn113–O127": 2.03}, "stiff_vibrations_per_cm": [3709], "bonded_neighbours_Å": {"Zn113": "O117 1.90, O100 1.99, O127 2.03, F121 2.07, F145 2.21", "O127": "H146 0.97, Zn111 2.02, Zn113 2.03, Zn136 2.11", "F145": "Zn133 2.05, Zn111 2.14, Zn113 2.21", "H146": "O127 0.97"}, "bader_charges_e": {"Zn113": 1.35, "O127": -1.27, "F145": -0.8, "H146": 0.65, "sum over the atoms from the gas": -0.14}, "gap_eV": {"r²SCAN+rVV10": 1.69, "HSE06-D3(BJ)": 2.97}, "dipole_e_Å": 0.24, "other_bonds_since_the_reactants": "F108–Zn135, Zn111–F145 and Zn133–F145 formed, and O117–Zn133 parted"}]}, "structures": {"about": "Positions in Å of the reacting groups and the atoms that hold them, with the vacuum along +z. The minima and saddles are r²SCAN+rVV10's. The slab is periodic in its plane, so two bonded atoms may be printed a cell apart.", "the path's start": "O100 12.91 -0.69 14.34; Zn111 9.82 -0.16 16.08; Zn113 12.93 0.07 16.16; O117 13.29 1.91 16.20; F121 14.60 -0.86 16.86; O127 11.37 -0.72 17.06; Zn133 11.28 2.90 18.20; Zn136 11.58 -2.64 17.64; F145 11.48 1.05 18.61; H146 11.37 -0.01 17.86", "the saddle": "O100 12.88 -0.65 14.42; Zn111 9.78 -0.20 16.05; Zn113 12.84 0.14 16.30; O117 13.54 1.89 16.09; F121 14.54 -0.86 16.92; O127 11.27 -0.96 17.01; Zn133 11.35 2.97 18.16; Zn136 11.52 -2.92 17.57; F145 11.84 1.11 18.12; H146 11.29 -0.39 17.83", "the path's end": "O100 12.88 -0.70 14.37; Zn111 9.89 0.06 16.12; Zn113 12.92 0.05 16.21; O117 13.99 1.61 15.93; F121 14.57 -0.94 16.99; O127 11.37 -0.82 17.17; Zn133 11.27 2.89 17.76; Zn136 11.50 -2.90 17.54; F145 11.36 1.62 16.16; H146 11.33 -0.47 18.08"}, "notes_on_the_results": {"doubts": ["At the path's start F145–H146 parted already. No saddle was located for that, and one may lie higher.", "By the saddle, F108–Zn135 formed too. The search didn't ask for that, and the energies include it."]}, "run_times": ["search for the step's paths with the learned potential PET-MAD and D3(BJ) (146 atoms): 2,601 s on 16 vCPUs (AMD EPYC).", "starts for a second search with the learned potential PET-MAD and D3(BJ) (146 atoms): 213 s on 8 vCPUs (Intel Xeon).", "searches for saddles and their ends with a learned potential, and not DFT (146 atoms): 49 s on one shared H100.", "single points on a second search's paths with the learned potential PET-MAD and D3(BJ) (146 atoms): 144 s on 4 vCPUs (AMD EPYC).", "r²SCAN+rVV10 relaxation in VASP, with the learned potential PET-MAD choosing the steps, 5 runs (144 to 146 atoms): 1,197 to 3,498 s each on 32 vCPUs (AMD EPYC, Intel Xeon).", "r²SCAN+rVV10 single point in VASP, after a rough start in RPBE, 8 runs (144 to 146 atoms): 675 to 1,189 s each on 32 vCPUs (AMD EPYC, Intel Xeon).", "r²SCAN+rVV10 relaxation of a molecule in VASP, with the learned potential PET-MAD choosing the steps (2 atoms): 112 s on 8 vCPUs (AMD EPYC).", "r²SCAN+rVV10 single point of a molecule in VASP, after a rough start in RPBE (2 atoms): 94 s on 8 vCPUs (AMD EPYC).", "r²SCAN+rVV10 search for saddles and their ends in VASP, with the learned potential PET-MAD choosing the steps (146 atoms): 63,894 s on 32 vCPUs (AMD EPYC).", "search for the lowest product with the learned potential PET-MAD and D3(BJ) (146 atoms): 431 s on 16 vCPUs (AMD EPYC).", "rev-vdW-DF2 single point of a molecule in VASP, after a rough start in RPBE (2 atoms): 34 s on 8 vCPUs (AMD EPYC).", "RPBE single point of a molecule in VASP, after a rough start in RPBE (2 atoms): 20 s on 8 vCPUs (AMD EPYC).", "HSE06-D3(BJ) single point of a molecule in VASP, after a rough start in RPBE (2 atoms): 30 s on 8 vCPUs (AMD EPYC).", "rev-vdW-DF2 single point in VASP, after a rough start in RPBE, 5 runs (144 to 146 atoms): 606 to 877 s each on 16 vCPUs (AMD EPYC, Intel Xeon).", "RPBE single point in VASP, after a rough start in RPBE, 5 runs (144 to 146 atoms): 519 to 794 s each on 16 vCPUs (AMD EPYC, Intel Xeon).", "HSE06-D3(BJ) single point in VASP, after a rough start in RPBE, 5 runs (144 to 146 atoms): 1,416 to 2,072 s each on 32 vCPUs (AMD EPYC, Intel Xeon).", "r²SCAN+rVV10 force constants by finite differences in VASP, 5 runs (144 to 146 atoms): 7,772 to 15,445 s each on 32 vCPUs (AMD EPYC, Intel Xeon).", "r²SCAN+rVV10 force constants by finite differences in VASP (2 atoms): 263 s on 8 vCPUs (AMD EPYC)."]}